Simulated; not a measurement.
{"step": "Al(N(CH3)2)3* → Al(N(CH3)2)2* + N(CH3)2*", "covered_by": "chd*, 3 in the cell, or 1.9 a nm²", "abbreviations": {"chd": "1,3-cyclohexadiene, C6H8"}, "face": "RuAl(100)", "about": "Part of a network of reactions for the thermal atomic layer deposition of RuAl on itself. The slab was cut from the crystal at rev-vdW-DF2's lattice (a = 2.993 Å), and is 8.8 Å thick, with its lowest 57% of atoms held and Al outermost. In rev-vdW-DF2 it had the lowest surface energy of 8 endings of 5 low-index faces that aren't polar, each in its smallest cell, at chemical potentials midway between those of the film's equilibria with its two neighbouring solids. In rev-vdW-DF2's tests of this slab with Cl, CO and an adatom, a finer k-mesh than the energies' moved an energy of adsorption by up to 0.02 eV (0.9%), a wider cell (where the site was the same) by 0.02 eV (0.9%), and more held layers by 0.02 eV (1.2%), where the percentages are of those energies' mean size.", "method": "Plane-wave PAW DFT in our DFT code. rev-vdW-DF2 made the structures and vibrations, from starts that learned potentials proposed, and r²SCAN+rVV10, optB88-vdW and RPBE are single points on those structures. optB88-vdW is close kin to rev-vdW-DF2, so their agreement shows little. RPBE has no dispersion, so it binds large fragments too weakly, to the slab and to each other. A star marks what is adsorbed. Energies are electronic, with no zero-point energy unless they say so. PET-MAD ran with D3 dispersion. The slab is Al72Ru54, with its lowest 72 atoms held, in a cell of 1.61 nm² by 27.5 Å, with a dipole correction. Its k-mesh is 2×2 shifted for structures and 3×3 for energies, which are extrapolated from a Gaussian smearing of 0.2 eV. Each energy had a search for lower electronic states. rev-vdW-DF2's also tested for a magnet, and the other methods have spin only where it found one. In a bond or a structure the slab's atoms are marked (s) and the layer's (l), and z is from the slab's highest atom under the layer alone. Atoms count as bonded within 1.22 times the sum of their covalent radii plus 0.1 Å, and hollows of different stacking aren't told apart. Wavenumbers are with the slab held still, so by the reduced mass the stretch of a bond to one of its atoms is too low, by up to about half where that atom is much the lighter. The layer is held still too, so the stretch of a heavy atom's bond to one of its light atoms can be several times too low. The layer's copies are spectators, and whatever the equation names is added to them. Every structure has that same count, which stay whole on the slab but are arranged anew, and its energy is taken against the layer alone, as its own search arranged it, which needn't be the lowest way. What is added can squeeze the spectators into the rest of a small cell, which can cost more than on a wide face at this coverage. Only a metal atom that is added, bare or in a complex, may bond to spectators, and not if one of its ligands is their like. Any other bond to one counts as another species, and so as another step. Whether such a layer would form, or last at a process's temperature, isn't tested here. Each reactant and product is at its lowest found, in a cell of its own with the whole layer. But Al(N(CH3)2)3* was sought by landing the free molecule, so a lower form may lie behind a barrier. A path may pass through such a form, and the values still count from the given one.", "the_layer_alone_in_rev-vdW-DF2": {"copies_by_their_bonds": {"C to 1 Al (×4)": 2, "C to 1 Al (×3)": 1}}, "search": "The learned potential PET-MAD began 18 scans and 40 guesses with the bonds half made, tried tops in 64 further arrangements of the spectators, and refined the lowest. DFT tried 2 of its lowest paths, and a lower one may exist. Moves between sites, of the spectators too, are taken to be faster than the step.", "known_errors": ["Against 15 barriers of small molecules on Ru, Rh, Ir and NiAl, derived from measurements (three are those of functionals that match molecular beams, one of them RPBE), the mean absolute error was 0.41 eV (46% of the mean size) in rev-vdW-DF2, 0.50 (55%) in r²SCAN+rVV10, 0.35 (39%) in optB88-vdW and 0.16 (18%) in RPBE. On average rev-vdW-DF2 put the 7 from the gas 0.56 eV (77%) too low, the 5 splittings on the surface 0.29 eV (31%) too low and the 3 recombinations 0.28 eV (22%) too high. In rev-vdW-DF2, 29 differences between them of over 0.2 eV (0.87 on average) were 58% off, and 86% had the right sign. So rev-vdW-DF2 missed our pass mark (0.2 eV and 25%, with differences under 50% off and 85% right in sign). RPBE met it. Trends between faces are barely tested. No measured case had a halogen, a precursor or a large ligand, or was on Mo or a silicide.", "In all 26 whole reactions that were checked against tabulated enthalpies (of metal halides, carbonyls and RuO₄), all four methods put the way from the gaseous precursor to the film too far uphill, by a mean 1.6 to 1.9 eV a molecule (47% to 57% of the mean size). Their spread doesn't show this error, and how it's shared among the steps is unknown.", "That check is of clean faces. Among spectators only two values were checked, water's binding among O on Ru and CO's barrier to burning among O on Rh (with 0.44 of a layer, against the measured 0.5), and the mean absolute error was 0.18 eV (20% of the mean size) in rev-vdW-DF2, 0.33 (37%) in r²SCAN+rVV10, 0.18 (21%) in optB88-vdW and 0.27 (30%) in RPBE. These are too few for a pass.", "A lower arrangement may exist. A fragment that is no step's reactant has seldom had such a start.", "Of 161 random states and tops on covered faces, a search twice as long from another seed found one lower by over 0.1 eV for 29 (18%), by 1.12 eV at most, and only a higher one for 25. It found one for 1 of the 2 that had none.", "In 14 random cases with no spin in the narrower cells, VASP's r²SCAN+rVV10 gave the saddles' heights over their two ends within 0.008 eV of this program's on average (1.0% of their mean size), and 0.04 eV at worst."], "outcome": "The top is a saddle that was converged on DFT's forces, with a negative curvature along its mode. DFT relaxations from its two sides gave the structures before and after it. Those could stop at 0.05 eV/Å, so either may be a shelf and no true minimum.", "top_above_the_reactants_eV": {"covered": {"rev-vdW-DF2": 0.68, "r²SCAN+rVV10": 0.79, "optB88-vdW": 0.67, "RPBE": 0.65, "range": "0.14 eV, 20% of their mean size (0.12 eV without RPBE)"}, "clean": {"rev-vdW-DF2": 0.8, "r²SCAN+rVV10": 0.93, "optB88-vdW": 0.78, "RPBE": 0.64}}, "top_above_the_free_molecule_eV": {"covered": {"rev-vdW-DF2": -0.63, "r²SCAN+rVV10": -0.62, "optB88-vdW": -0.92, "RPBE": 1.81, "range": "2.73 eV, 274% of their mean size (0.30 eV without RPBE)", "signs": "differ, but only by RPBE's"}, "clean": {"rev-vdW-DF2": -2.16, "r²SCAN+rVV10": -2.19, "optB88-vdW": -2.27, "RPBE": -0.51}}, "rise_of_the_top_from_the_clean_face_eV": {"rev-vdW-DF2": 1.54, "r²SCAN+rVV10": 1.57, "optB88-vdW": 1.35, "RPBE": 2.32, "range": "0.97 eV, 57% of their mean size (0.22 eV without RPBE)", "signs": "agree"}, "entrance": "PET-MAD pressed the molecule through the layer onto the slab and lifted it off in several ways, and DFT relaxed only the highest point of the lowest one or two, with the height of its centre held and springs that keep its bonds from stretching far, which can raise it. A point whose layer then moved by over 0.8 Å is passed over, so the easiest way in may be lower. It lay 5.5 Å from the slab, and at -0.16 eV against the free molecule in rev-vdW-DF2. So no clear barrier over the gas was seen, but the potential may hide one further in.", "rates": {"about": "By transition-state theory, at kT/h over the highest in free energy of the top and the two sides, with no tunnelling, diffusion or count of equivalent paths. Where two fragments meet, a constant is per site, and is to be multiplied by both coverages. The adsorbate's atoms vibrate harmonically on a rigid slab, with imaginary modes and those under 50 cm⁻¹ raised to that, which understates the entropy of what is loosely bound. They leave out the layer's own vibrations and the entropy of its arrangements. The products apart have no energy here, so no rise to them is counted.", "°C": [200, 300, 400], "forward": {"rev-vdW-DF2_zero_point_change_to_the_top_eV": -0.03, "rev-vdW-DF2_prefactor_over_the_top_at_300_°C_per_s": "5.9e+12", "log10_rate_constant_per_s": {"rev-vdW-DF2": [5.8, 7.0, 7.9], "r²SCAN+rVV10": [4.6, 6.1, 7.1], "optB88-vdW": [5.9, 7.1, 8.0], "RPBE": [6.1, 7.3, 8.1], "range": [1.5, 1.2, 1.0], "range_without_RPBE": [1.3, 1.0, 0.9]}}, "from_the_gas": {"about": "Of an ideal gas that is trapped at every collision, and then either leaves or takes this step, on 15 sites a nm². It assumes a free way to where the path begins, which may be a ready hole in the layer, so the real chance may be orders of magnitude lower.", "collisions_per_site_and_s_at_10_Pa": [6400.0, 5800.0, 5400.0], "log10_chance_per_collision_if_the_way_in_is_free": {"rev-vdW-DF2": [-2.6, -3.5, -4.2], "r²SCAN+rVV10": [-2.6, -3.6, -4.2], "optB88-vdW": [-0.1, -1.0, -2.0], "RPBE": [-28.5, -24.9, -22.4], "range": [28.4, 23.9, 20.4], "range_without_RPBE": [2.5, 2.6, 2.2]}}}, "in_rev-vdW-DF2": {"apart": {"Al(N(CH3)2)3*": "Al to 4 Al and 1 Ru; N to 1 Al (×2)"}, "along_the_path": {"before": {"eV_against_the_top_on_the_structures_mesh": -0.68, "parting_Al1–N15_Å": 1.99, "bonded": "Al to 4 Al and 1 Ru; N to 1 Al (×2)"}, "top": {"eV_against_the_top_on_the_structures_mesh": 0.0, "parting_Al1–N15_Å": 3.05, "bonded": "Al to 4 Al and 1 Ru; N to 1 Al (×2)"}, "after": {"eV_against_the_top_on_the_structures_mesh": -0.18, "parting_Al1–N15_Å": 3.57, "bonded": "Al to 4 Al and 1 Ru; N to 2 Al; N to 1 Al"}}, "at_the_top": {"bonds_to_the_slab_Å": {"Al1–Ru(s)": [2.49], "Al1–Al(s)": [2.66, 2.8, 2.88, 3.06], "N15–Al(s)": [1.93], "N24–Al(s)": [2.02]}, "own_bonds_Å": {"Al1–N6": 1.81, "C2–N6": 1.45, "N6–C7": 1.46, "C11–N15": 1.46, "N15–C16": 1.45, "Al1–N24": 1.95, "C20–N24": 1.47, "N24–C25": 1.47}, "bader_charge_e": -0.43, "bader_charges_e": {"Al1": 2.04, "C2": 0.34, "N6": -1.39, "C7": 0.35, "C11": 0.33, "N15": -1.39, "C16": 0.33, "C20": 0.29, "N24": -1.51, "C25": 0.3}, "work_function_eV": {"the_layer_alone": 3.58, "with_it": 3.81}, "wavenumbers_cm-1": "115i 84 93 121 130 138 148 175 184 188 208 212 235 237 250 259 261 276 295 297 303 316 339 346 375 401 467 495 515 632 911 943 976 1030 1040 1048 1073 1076 1079 1111 1114 1120 1134 1143 1153 1212 1220 1250 1381 1384 1390 1402 1404 1405 1409 1411 1419 1421 1425 1427 1439 1442 1447 1459 1461 1465 2844 2863 2869 2874 2883 2886 2900 2914 2916 2925 2931 2933 2964 2979 3004 3021 3037 3040", "to_the_nearest_spectators_Å": ["H14–H(l) 1.95", "H19–H(l) 2.11", "H12–H(l) 2.13"], "structure_Å": "Al1 0.00 0.00 1.50; C2 -0.95 2.21 3.12; H3 -1.20 2.61 2.12; H4 -1.86 2.30 3.74; H5 -0.18 2.87 3.56; N6 -0.51 0.83 3.03; C7 -0.31 0.30 4.37; H8 0.32 0.98 4.98; H9 0.20 -0.67 4.35; H10 -1.27 0.18 4.91; C11 2.35 1.95 2.55; H12 3.13 2.68 2.85; H13 1.88 1.57 3.48; H14 1.58 2.49 1.99; N15 2.91 0.88 1.75; C16 3.81 0.10 2.59; H17 3.27 -0.44 3.39; H18 4.55 0.75 3.08; H19 4.36 -0.64 1.98; C20 1.41 -2.44 2.50; H21 2.28 -2.02 1.98; H22 1.49 -2.22 3.57; H23 1.43 -3.55 2.40; N24 0.16 -1.90 1.92; C25 -0.98 -2.46 2.65; H26 -0.88 -2.33 3.75; H27 -1.91 -1.97 2.33; H28 -1.06 -3.54 2.46; Ru(s) 0.02 0.19 -0.98; Al(s) -0.04 2.49 -0.28; Al(s) 2.33 0.33 -0.01; Al(s) -2.29 0.20 -0.24; Al(s) 0.00 -2.15 -0.07; H(l) 1.60 4.34 2.64; H(l) 4.77 -2.57 2.73; H(l) 5.09 2.75 2.04"}}, "notes": ["In RPBE the reactant lies above the free molecule at this structure, so barriers and rates from that state mean little there."], "run_times": ["a search for a fragment's layers with the learned potential PET-MAD (252 atoms): 9,763 s on 16 vCPUs (AMD EPYC).", "anneals by molecular dynamics, and relaxations with a learned potential, and not DFT (168 atoms): 52 s on one shared H100.", "relaxations with a learned potential, and not DFT (168 atoms): 2 s on one shared H100.", "rev-vdW-DF2 relaxation of a slab in our DFT code, 5 runs (168 atoms): 242 to 616 s each on 16 vCPUs (AMD EPYC).", "rev-vdW-DF2 single point on a slab in our DFT code, with a search for lower electronic states, 3 runs (168 to 196 atoms): 46 to 400 s each on 16 vCPUs (AMD EPYC, Intel Xeon).", "a search for a fragment's poses with the learned potential PET-MAD (154 atoms): 1,726 s on 16 vCPUs (AMD EPYC).", "a search for a step's saddles with the learned potential PET-MAD, 2 runs (154 to 196 atoms): 1,851 to 4,865 s each on 16 vCPUs (AMD EPYC, Intel Xeon).", "a search for a fragment's poses among spectators with the learned potential PET-MAD (196 atoms): 1,791 s on 16 vCPUs (AMD EPYC).", "rev-vdW-DF2 search for a saddle and its ends in our DFT code, with the learned potential PET-MAD choosing the steps (196 atoms): 853 s on 16 vCPUs (AMD EPYC).", "r²SCAN+rVV10 single point on a slab in our DFT code, with a search for lower electronic states, 2 runs (168 to 196 atoms): 254 to 583 s each on 16 vCPUs (AMD EPYC, Intel Xeon).", "optB88-vdW single point on a slab in our DFT code, with a search for lower electronic states, 2 runs (168 to 196 atoms): 124 to 152 s each on 16 vCPUs (AMD EPYC, Intel Xeon).", "RPBE single point on a slab in our DFT code, with a search for lower electronic states, 2 runs (168 to 196 atoms): 99 to 110 s each on 16 vCPUs (AMD EPYC).", "rev-vdW-DF2 force constants of an adsorbate by finite differences in our DFT code, 5 runs (196 atoms): 924 to 2,466 s each on 16 vCPUs (AMD EPYC, Intel Xeon)."]}